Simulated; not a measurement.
{"material": "Ni₃Sn₄ on AlGaN₂(0001)", "family": "contacts to nitride semiconductors", "design": {"semiconductor": "AlGaN2", "face": "(0001)", "contact": "Ni3Sn4"}, "name": "Ni₃Sn₄ on AlGaN₂(0001)", "semiconductor": "AlGaN2", "semiconductor_face": "(0001)", "contact": "Ni3Sn4", "contact_structure": "relaxed from COD 2106093", "contact_space_group": "C2/m", "spin": "none, so any magnetic order is left out", "terminating_element": null, "segregated_element": null, "method": "Periodic cells of alternating semiconductor and contact, each with two interfaces and its own orientation of the contact, which takes the strain. The learned potential PET-MAD chose each cell's endings and arrangement. Our DFT code then relaxed all but the semiconductor's middle in r²SCAN (PAW, 480 eV). A barrier joins r²SCAN's Fermi level to the bulk's HSE06 band edges through the electrostatic potential in that middle, with spin–orbit coupling in the valence edge. It is the named face's, and the interface energy is the mean of that face's and the opposite one's. The interface energy is against the bulk semiconductor and the strained contact, whose strain energy is the learned potential's, at the chemical potentials given, which are in the middle of any range that is left free, and against the pure element for any added atoms. That with no reservoir has each cell at the potentials that favour it least, of those that the two crystals allow with the difference between the two mixed elements held as given. A relaxation has settled once its forces are under 0.12 eV/Å and the next step promises under 0.03 eV, or once they are under 0.35 eV/Å and two steps have gained under 0.03 eV.", "check_against_measurements": {"summary": "This method failed its comparison with measurements on such contacts. Against published electron barriers of 13 contacts on GaN and AlN, it was 1.16 eV off (root mean square), though studies of n-type and p-type layers differ by more than that among themselves. Within one study, the difference between two contacts was 1.00 eV off, which is worse than the 0.42 eV of predicting none. AlGaN₂, BN, most compounds and interface energies are unchecked. That comparison came before the search was made to favour stoichiometric faces, and a rerun of most of its cases was still worse than predicting none. The calculated gaps of GaN and AlN are 3.15 and 5.61 eV, against a measured 3.43 (Liu et al., MRS Proceedings) and 6.02 (Physical Review B 82, 075208, 2010). So these values are this method's, and aren't known to be a real contact's.", "properties": {}}, "notes": ["across this face the ordered alloy is a stack of pure planes, and each face is tried with only three of its four endings, so which parent compound's layer the contact meets, and a surplus of up to a plane, needn't be a preference", "on this polar face the barrier is rough, as the potential's slope in the semiconductor's middle is followed in a straight line to the face", "every interface is clean and at 0 K; the search lets the outer 3 to 4 Å of each crystal mix, which for a reactive metal can take up most or all of the contact, as that may be only 11 Å thick", "the search is short and can miss the lowest arrangement, and the barriers have no image lowering or band bending", "the k-mesh is shifted to leave out the zone's centre, so states at a band's very edge aren't sampled; a negative barrier means that the Fermi level lies in the band, and its size is rough", "VASP supplied the band edges' small steps from the k-mesh to the true extrema, and the spin–orbit shift", "the two mixed elements' chemical potentials differ as the energies of formation of AlN and GaN do, or as nearly as the contact allows", "in choosing the cells, any more or less N than a stoichiometric face has was priced at whichever end of the semiconductor's range of chemical potentials favours it least", "AlGaN₂ is an ordered crystal, which stands for the alloy with equal parts", "the search could add or remove outer atoms, so the element that meets the contact needn't be the one that usually ends this face"], "electron_barrier_eV": 1.35, "hole_barrier_eV": 2.83, "hse06_band_gap_eV": 4.18, "interface_energy_J_per_m2": 1.47, "interface_energy_with_no_reservoir_J_per_m2": 1.53, "values_are": "means over the cells", "cells_without_a_result": 0, "barrier_standard_error_eV": 0.19, "barrier_standard_error_is": "from the 0.27 eV by which such a contact's cells usually scatter", "chemical_potentials_against_the_elements_eV": {"Al": -2.6, "Ga": -0.65, "N": -0.65, "Ni": -0.29, "Sn": -0.21}, "cells": [{"contact_face": "(100)", "contact_strains_percent": [4.6, 3.4], "area_angstrom2": 68.5, "formula": "Al32Ga40N72Ni20Sn30", "electron_barrier_eV": 1.35, "hole_barrier_eV": 2.83, "interface_energy_J_per_m2": 1.45, "rough_electron_barrier_at_the_opposite_face_eV": 1.9, "k_mesh": [6, 2, 1], "largest_force_eV_per_angstrom": 0.107, "relaxation_settled": true, "thickest_mixed_layer_angstrom": 0.0, "contact_atoms": 50, "contact_atoms_over_3.6_angstrom_from_the_semiconductors": 36, "structure_from_the_learned_potential": {"lattice_angstrom": [[0.0, 5.448, 0.0], [-12.582, 0.0, 0.0], [2.941, -1.747, 37.436]], "species": ["Ni", "Ni", "Ni", "Sn", "Sn", "Sn", "Sn", "Sn", "Sn", "Ni", "Ni", "N", "N", "N", "N", "N", "N", "N", "N", "Ga", "Ga", "Ga", "Ga", "Ga", "Ga", "Ga", "Ga", "N", "N", "N", "N", "N", "N", "N", "N", "Al", "Al", "Al", "Al", "Al", "Al", "Al", "Al", "N", "N", "N", "N", "N", "N", "N", "N", "Ga", "Ga", "Ga", "Ga", "Ga", "Ga", "Ga", "Ga", "N", "N", "N", "N", "N", "N", "N", "N", "Al", "Al", "Al", "Al", "Al", "Al", "Al", "Al", "N", "N", "N", "N", "N", "N", "N", "N", "Ga", "Ga", "Ga", "Ga", "Ga", "Ga", "Ga", "Ga", "N", "N", "N", "N", "N", "N", "N", "N", "Al", "Al", "Al", "Al", "Al", "Al", "Al", "Al", "N", "N", "N", "N", "N", "N", "N", "N", "Ga", "Ga", "Ga", "Ga", "Ga", "Ga", "Ga", "Ga", "N", "N", "N", "N", "N", "N", "N", "N", "Al", "Al", "Al", "Al", "Al", "Al", "Al", "Al", "N", "N", "N", "N", "Ga", "N", "N", "N", "N", "Ga", "Ga", "Ga", "Ga", "Ga", "Ga", "Ga", "Sn", "Sn", "Sn", "Sn", "Sn", "Sn", "Ni", "Ni", "Ni", "Ni", "Ni", "Ni", "Sn", "Sn", "Sn", "Sn", "Sn", "Sn", "Ni", "Ni", "Ni", "Sn", "Sn", "Sn", "Sn", "Sn", "Sn", "Ni", "Ni", "Ni", "Ni", "Ni", "Ni", "Sn", "Sn", "Sn", "Sn", "Sn", "Sn"], "cartesian_positions_angstrom": [[-11.418, 1.506, -14.292], [-2.975, 1.649, -14.21], [-7.007, 1.672, -14.152], [-4.919, 2.795, -12.829], [-1.175, 2.743, -12.738], [-8.632, 2.876, -12.615], [-2.993, 5.163, -12.673], [-6.678, 5.255, -12.564], [-11.84, 5.187, -12.538], [-9.301, 0.128, -12.53], [-11.152, 2.703, -12.346], [-4.749, 2.71, -10.618], [-1.555, 2.702, -10.563], [-7.915, 2.75, -10.516], [-9.423, 0.025, -10.539], [-3.129, 5.424, -10.534], [-12.535, 5.441, -10.499], [-6.305, 0.0, -10.473], [-11.009, 2.748, -10.433], [-3.154, 1.818, -9.934], [-6.332, 1.842, -9.896], [-4.721, 4.521, -9.883], [-1.529, 4.52, -9.871], [-12.565, 1.812, -9.843], [-9.456, 1.803, -9.817], [-7.907, 4.544, -9.807], [-10.951, 4.541, -9.783], [-3.152, 1.817, -7.958], [-6.295, 1.823, -7.929], [-4.716, 4.534, -7.932], [-1.566, 4.534, -7.92], [-0.006, 1.81, -7.886], [-7.867, 4.542, -7.869], [-9.436, 1.811, -7.861], [-10.998, 4.545, -7.847], [-3.143, 0.002, -7.347], [-6.286, 0.005, -7.33], [-4.719, 2.72, -7.338], [-1.58, 2.718, -7.33], [-11.012, 2.719, -7.298], [-7.863, 2.722, -7.305], [-0.001, 5.447, -7.304], [-9.432, 0.005, -7.274], [-9.434, 0.0, -5.399], [-11.014, 2.722, -5.413], [-6.285, 5.451, -5.44], [-7.859, 2.724, -5.421], [-3.147, 5.45, -5.453], [-4.717, 2.724, -5.447], [-0.007, -0.002, -5.421], [-1.582, 2.724, -5.44], [-11.013, 4.54, -4.751], [-12.59, 1.816, -4.756], [-7.855, 4.541, -4.754], [-9.436, 1.82, -4.749], [-4.715, 4.54, -4.766], [-6.286, 1.816, -4.758], [-1.58, 4.539, -4.76], [-3.149, 1.814, -4.762], [-11.009, 4.54, -2.798], [-12.582, 1.816, -2.798], [-7.864, 4.54, -2.798], [-9.436, 1.816, -2.798], [-4.718, 4.54, -2.798], [-6.291, 1.816, -2.798], [-1.573, 4.54, -2.798], [-3.145, 1.816, -2.798], [-9.436, 0.0, -2.226], [-11.009, 2.724, -2.226], [-6.291, 5.448, -2.226], [-7.864, 2.724, -2.226], [-3.145, 5.448, -2.226], [-4.718, 2.724, -2.226], [0.0, 0.0, -2.226], [-1.573, 2.724, -2.226], [-9.436, 0.0, -0.334], [-11.009, 2.724, -0.334], [-6.291, 5.448, -0.334], [-7.864, 2.724, -0.334], [-3.145, 5.448, -0.334], [-4.718, 2.724, -0.334], [0.0, 0.0, -0.334], [-1.573, 2.724, -0.334], [-11.009, 4.54, 0.334], [-12.582, 1.816, 0.334], [-7.864, 4.54, 0.334], [-9.436, 1.816, 0.334], [-4.718, 4.54, 0.334], [-6.291, 1.816, 0.334], [-1.573, 4.54, 0.334], [-3.145, 1.816, 0.334], [-11.009, 4.54, 2.3], [-12.582, 1.816, 2.3], [-7.864, 4.54, 2.3], [-9.436, 1.816, 2.3], [-4.718, 4.54, 2.3], [-6.291, 1.816, 2.3], [-1.573, 4.54, 2.3], [-3.145, 1.816, 2.3], [-9.436, 0.0, 2.872], [-11.009, 2.724, 2.872], [-6.291, 5.448, 2.872], [-7.864, 2.724, 2.872], [-3.145, 5.448, 2.872], [-4.718, 2.724, 2.872], [0.0, 0.0, 2.872], [-1.573, 2.724, 2.872], [-9.45, 0.002, 4.777], [-11.015, 2.726, 4.78], [-6.292, 5.451, 4.777], [-7.872, 2.723, 4.769], [-3.134, 5.45, 4.777], [-4.712, 2.723, 4.769], [-0.001, 0.0, 4.789], [-1.568, 2.727, 4.78], [-11.014, 4.536, 5.44], [-12.582, 1.817, 5.437], [-7.875, 4.54, 5.398], [-9.446, 1.818, 5.42], [-4.708, 4.54, 5.398], [-6.292, 1.83, 5.4], [-1.569, 4.536, 5.439], [-3.137, 1.819, 5.42], [-7.872, 4.539, 7.372], [-4.709, 4.54, 7.373], [-3.14, 1.819, 7.403], [-9.44, 1.818, 7.404], [0.001, 1.813, 7.426], [-1.575, 4.528, 7.443], [-11.006, 4.528, 7.443], [-6.29, 1.842, 7.38], [-6.291, 5.457, 7.844], [-4.707, 2.732, 7.927], [-7.874, 2.732, 7.927], [-3.156, 0.01, 7.942], [-9.425, 0.01, 7.943], [-12.581, 0.003, 7.969], [-1.573, 2.702, 7.993], [-11.008, 2.702, 7.994], [-6.292, 5.473, 9.716], [-4.718, 2.738, 9.865], [-7.866, 2.738, 9.866], [-3.184, 0.018, 9.859], [-6.292, 1.804, 10.371], [-9.4, 0.016, 9.859], [-0.001, 0.002, 9.89], [-1.586, 2.679, 9.937], [-10.997, 2.678, 9.938], [-1.596, 4.532, 10.442], [-10.988, 4.532, 10.443], [-4.761, 4.565, 10.456], [-7.823, 4.564, 10.458], [-3.188, 1.806, 10.641], [-9.397, 1.804, 10.643], [-0.002, 1.794, 10.672], [-6.293, 4.826, 12.795], [-1.998, 4.761, 13.013], [-10.581, 4.757, 13.014], [-4.069, 1.76, 13.463], [-8.511, 1.759, 13.461], [0.003, 1.787, 13.6], [-4.189, 4.415, 14.385], [-8.393, 4.413, 14.384], [0.002, 4.383, 14.588], [-6.292, 0.628, 14.98], [-2.083, 0.66, 15.085], [-10.497, 0.659, 15.084], [-6.289, 3.236, 15.481], [-2.143, 3.24, 15.597], [-10.434, 3.235, 15.602], [-8.363, 0.258, 16.672], [-4.216, 0.267, 16.672], [0.003, 0.297, 16.764], [-6.289, 1.673, 17.488], [-2.123, 1.677, 17.542], [-10.451, 1.663, 17.547], [-8.355, 3.09, 18.384], [-4.229, 3.111, 18.386], [0.005, 3.092, 18.378], [-6.305, 0.097, 19.503], [-2.139, 0.068, 19.455], [-10.439, 0.054, 19.473], [-6.284, 2.699, 20.127], [-2.114, 2.701, 20.046], [-10.473, 2.664, 20.056], [-8.358, 4.315, 20.69], [-4.239, 4.367, 20.724], [-0.008, 4.38, 20.647], [-8.371, 1.567, 21.418], [-4.197, 1.582, 21.361], [-0.006, 1.578, 21.301], [-6.276, 4.047, 22.364], [-2.081, 4.109, 22.195], [-10.538, 4.061, 22.212]]}, "structure_relaxed_in_r2scan": {"lattice_angstrom": [[0.0, 5.448, 0.0], [-12.582, 0.0, 0.0], [2.925, -1.754, 37.424]], "species": ["Ni", "Ni", "Ni", "Sn", "Sn", "Sn", "Sn", "Sn", "Sn", "Ni", "Ni", "N", "N", "N", "N", "N", "N", "N", "N", "Ga", "Ga", "Ga", "Ga", "Ga", "Ga", "Ga", "Ga", "N", "N", "N", "N", "N", "N", "N", "N", "Al", "Al", "Al", "Al", "Al", "Al", "Al", "Al", "N", "N", "N", "N", "N", "N", "N", "N", "Ga", "Ga", "Ga", "Ga", "Ga", "Ga", "Ga", "Ga", "N", "N", "N", "N", "N", "N", "N", "N", "Al", "Al", "Al", "Al", "Al", "Al", "Al", "Al", "N", "N", "N", "N", "N", "N", "N", "N", "Ga", "Ga", "Ga", "Ga", "Ga", "Ga", "Ga", "Ga", "N", "N", "N", "N", "N", "N", "N", "N", "Al", "Al", "Al", "Al", "Al", "Al", "Al", "Al", "N", "N", "N", "N", "N", "N", "N", "N", "Ga", "Ga", "Ga", "Ga", "Ga", "Ga", "Ga", "Ga", "N", "N", "N", "N", "N", "N", "N", "N", "Al", "Al", "Al", "Al", "Al", "Al", "Al", "Al", "N", "N", "N", "N", "Ga", "N", "N", "N", "N", "Ga", "Ga", "Ga", "Ga", "Ga", "Ga", "Ga", "Sn", "Sn", "Sn", "Sn", "Sn", "Sn", "Ni", "Ni", "Ni", "Ni", "Ni", "Ni", "Sn", "Sn", "Sn", "Sn", "Sn", "Sn", "Ni", "Ni", "Ni", "Sn", "Sn", "Sn", "Sn", "Sn", "Sn", "Ni", "Ni", "Ni", "Ni", "Ni", "Ni", "Sn", "Sn", "Sn", "Sn", "Sn", "Sn"], "cartesian_positions_angstrom": [[-11.373, 1.54, -14.282], [-2.972, 1.662, -14.175], [-6.939, 1.715, -14.13], [-4.903, 2.819, -12.819], [-1.171, 2.766, -12.729], [-8.615, 2.892, -12.62], [-2.98, 5.147, -12.656], [-6.692, 5.252, -12.566], [-11.816, 5.196, -12.535], [-9.288, 0.114, -12.512], [-11.148, 2.739, -12.34], [-4.748, 2.709, -10.595], [-1.553, 2.7, -10.537], [-7.921, 2.751, -10.496], [-9.424, 0.025, -10.504], [-3.125, 5.424, -10.514], [-12.528, 5.441, -10.484], [-6.308, -0.002, -10.467], [-11.013, 2.747, -10.407], [-3.153, 1.817, -9.934], [-6.335, 1.84, -9.901], [-4.72, 4.521, -9.882], [-1.526, 4.518, -9.869], [-12.565, 1.811, -9.839], [-9.459, 1.804, -9.815], [-7.906, 4.545, -9.805], [-10.951, 4.538, -9.776], [-3.152, 1.818, -7.943], [-6.297, 1.823, -7.919], [-4.717, 4.535, -7.92], [-1.563, 4.536, -7.907], [-0.006, 1.81, -7.872], [-7.868, 4.543, -7.856], [-9.437, 1.813, -7.847], [-10.998, 4.547, -7.832], [-3.143, 0.002, -7.349], [-6.287, 0.007, -7.331], [-4.72, 2.72, -7.34], [-1.581, 2.718, -7.33], [-11.012, 2.72, -7.296], [-7.863, 2.722, -7.305], [-0.0, 5.448, -7.3], [-9.431, 0.007, -7.272], [-9.432, -0.0, -5.392], [-11.013, 2.722, -5.406], [-6.283, 5.452, -5.433], [-7.858, 2.724, -5.414], [-3.146, 5.45, -5.446], [-4.717, 2.724, -5.44], [-0.006, -0.002, -5.412], [-1.581, 2.724, -5.432], [-11.012, 4.539, -4.754], [-12.589, 1.816, -4.759], [-7.854, 4.541, -4.758], [-9.435, 1.82, -4.753], [-4.714, 4.54, -4.77], [-6.285, 1.816, -4.762], [-1.58, 4.538, -4.764], [-3.149, 1.814, -4.767], [-11.009, 4.54, -2.798], [-12.582, 1.816, -2.798], [-7.864, 4.54, -2.798], [-9.436, 1.816, -2.798], [-4.718, 4.54, -2.798], [-6.291, 1.816, -2.798], [-1.573, 4.54, -2.798], [-3.145, 1.816, -2.798], [-9.436, 0.0, -2.226], [-11.009, 2.724, -2.226], [-6.291, 5.448, -2.226], [-7.864, 2.724, -2.226], [-3.145, 5.448, -2.226], [-4.718, 2.724, -2.226], [0.0, 0.0, -2.226], [-1.573, 2.724, -2.226], [-9.436, 0.0, -0.334], [-11.009, 2.724, -0.334], [-6.291, 5.448, -0.334], [-7.864, 2.724, -0.334], [-3.145, 5.448, -0.334], [-4.718, 2.724, -0.334], [0.0, 0.0, -0.334], [-1.573, 2.724, -0.334], [-11.009, 4.54, 0.334], [-12.582, 1.816, 0.334], [-7.864, 4.54, 0.334], [-9.436, 1.816, 0.334], [-4.718, 4.54, 0.334], [-6.291, 1.816, 0.334], [-1.573, 4.54, 0.334], [-3.145, 1.816, 0.334], [-11.009, 4.54, 2.3], [-12.582, 1.816, 2.3], [-7.864, 4.54, 2.3], [-9.436, 1.816, 2.3], [-4.718, 4.54, 2.3], [-6.291, 1.816, 2.3], [-1.573, 4.54, 2.3], [-3.145, 1.816, 2.3], [-9.436, 0.0, 2.872], [-11.009, 2.724, 2.872], [-6.291, 5.448, 2.872], [-7.864, 2.724, 2.872], [-3.145, 5.448, 2.872], [-4.718, 2.724, 2.872], [0.0, 0.0, 2.872], [-1.573, 2.724, 2.872], [-9.448, -0.001, 4.77], [-11.013, 2.723, 4.775], [-6.291, 5.443, 4.767], [-7.872, 2.716, 4.756], [-3.135, 5.447, 4.77], [-4.71, 2.716, 4.757], [-0.001, -0.002, 4.782], [-1.57, 2.723, 4.775], [-11.012, 4.534, 5.445], [-12.582, 1.815, 5.441], [-7.876, 4.53, 5.403], [-9.442, 1.815, 5.43], [-4.707, 4.531, 5.403], [-6.291, 1.825, 5.401], [-1.57, 4.534, 5.445], [-3.141, 1.815, 5.431], [-7.877, 4.523, 7.356], [-4.707, 4.523, 7.357], [-3.146, 1.813, 7.401], [-9.437, 1.813, 7.4], [-0.001, 1.814, 7.416], [-1.576, 4.528, 7.43], [-11.008, 4.528, 7.429], [-6.292, 1.829, 7.353], [-6.292, 5.446, 7.844], [-4.725, 2.716, 7.962], [-7.859, 2.716, 7.961], [-3.163, 0.001, 7.959], [-9.421, 0.001, 7.957], [-12.583, 0.003, 7.981], [-1.577, 2.702, 8.007], [-11.007, 2.702, 8.005], [-6.294, 5.45, 9.68], [-4.739, 2.716, 9.879], [-7.845, 2.716, 9.879], [-3.192, 0.009, 9.862], [-6.292, 1.744, 10.561], [-9.392, 0.009, 9.859], [-0.002, 0.007, 9.885], [-1.585, 2.684, 9.932], [-10.999, 2.685, 9.928], [-1.598, 4.538, 10.468], [-10.986, 4.538, 10.466], [-4.781, 4.543, 10.46], [-7.805, 4.542, 10.458], [-3.196, 1.808, 10.646], [-9.389, 1.808, 10.642], [-0.0, 1.801, 10.69], [-6.284, 5.318, 12.715], [-1.989, 4.799, 13.023], [-10.589, 4.791, 13.018], [-3.921, 1.852, 13.431], [-8.663, 1.851, 13.425], [0.006, 1.832, 13.584], [-4.198, 4.465, 14.312], [-8.373, 4.463, 14.29], [0.004, 4.411, 14.621], [-6.283, 0.473, 15.155], [-2.043, 0.713, 15.085], [-10.526, 0.706, 15.085], [-6.289, 3.183, 15.339], [-2.149, 3.291, 15.612], [-10.425, 3.287, 15.615], [-8.385, 0.236, 16.678], [-4.185, 0.252, 16.688], [0.007, 0.324, 16.799], [-6.287, 1.691, 17.466], [-2.123, 1.688, 17.538], [-10.442, 1.674, 17.546], [-8.344, 3.119, 18.348], [-4.23, 3.14, 18.363], [0.015, 3.13, 18.373], [-6.3, 0.104, 19.487], [-2.132, 0.082, 19.457], [-10.424, 0.068, 19.482], [-6.278, 2.701, 20.095], [-2.111, 2.725, 20.003], [-10.464, 2.677, 20.043], [-8.354, 4.325, 20.681], [-4.231, 4.387, 20.75], [0.013, 4.379, 20.687], [-8.361, 1.576, 21.392], [-4.199, 1.593, 21.347], [-0.002, 1.576, 21.3], [-6.28, 4.024, 22.365], [-2.073, 4.096, 22.206], [-10.515, 4.07, 22.238]]}}, {"contact_face": "(100)", "contact_strains_percent": [4.6, 3.4], "area_angstrom2": 68.5, "formula": "Al32Ga40N72Ni21Sn30", "electron_barrier_eV": 1.35, "hole_barrier_eV": 2.83, "interface_energy_J_per_m2": 1.48, "rough_electron_barrier_at_the_opposite_face_eV": 2.03, "k_mesh": [6, 2, 1], "largest_force_eV_per_angstrom": 0.084, "relaxation_settled": true, "thickest_mixed_layer_angstrom": 0.0, "contact_atoms": 51, "contact_atoms_over_3.6_angstrom_from_the_semiconductors": 37, "structure_from_the_learned_potential": {"lattice_angstrom": [[0.0, 5.448, 0.0], [-12.582, 0.0, 0.0], [-5.751, 2.308, 37.515]], "species": ["Ni", "Ni", "Ni", "Sn", "Sn", "Sn", "Sn", "Ni", "Sn", "Sn", "Ni", "Ni", "N", "N", "N", "N", "N", "N", "N", "N", "Ga", "Ga", "Ga", "Ga", "Ga", "Ga", "Ga", "Ga", "N", "N", "N", "N", "N", "N", "N", "N", "Al", "Al", "Al", "Al", "Al", "Al", "Al", "Al", "N", "N", "N", "N", "N", "N", "N", "N", "Ga", "Ga", "Ga", "Ga", "Ga", "Ga", "Ga", "Ga", "N", "N", "N", "N", "N", "N", "N", "N", "Al", "Al", "Al", "Al", "Al", "Al", "Al", "Al", "N", "N", "N", "N", "N", "N", "N", "N", "Ga", "Ga", "Ga", "Ga", "Ga", "Ga", "Ga", "Ga", "N", "N", "N", "N", "N", "N", "N", "N", "Al", "Al", "Al", "Al", "Al", "Al", "Al", "Al", "N", "N", "N", "N", "N", "N", "N", "N", "Ga", "Ga", "Ga", "Ga", "Ga", "Ga", "Ga", "Ga", "N", "N", "N", "N", "N", "N", "N", "N", "Al", "Al", "Al", "Al", "Al", "Al", "Al", "Al", "N", "N", "N", "Ga", "N", "N", "N", "N", "N", "Ga", "Ga", "Ga", "Ga", "Ga", "Ga", "Ga", "Sn", "Sn", "Sn", "Sn", "Sn", "Sn", "Ni", "Ni", "Ni", "Ni", "Ni", "Ni", "Sn", "Sn", "Sn", "Sn", "Sn", "Sn", "Ni", "Ni", "Ni", "Sn", "Sn", "Sn", "Sn", "Sn", "Sn", "Ni", "Ni", "Ni", "Ni", "Ni", "Ni", "Sn", "Sn", "Sn", "Sn", "Sn", "Sn"], "cartesian_positions_angstrom": [[-2.078, 3.946, -14.372], [-10.516, 3.946, -14.381], [-6.296, 3.846, -14.238], [-0.005, 2.434, -13.645], [-4.483, 2.702, -12.767], [-8.101, 2.701, -12.761], [-6.297, 0.285, -12.656], [0.0, 5.022, -12.614], [-10.101, 0.288, -12.545], [-2.482, 0.29, -12.541], [-10.603, 2.894, -12.269], [-1.984, 2.897, -12.261], [0.0, 5.391, -10.624], [-4.717, 2.739, -10.558], [-7.866, 2.738, -10.555], [-6.292, 0.021, -10.52], [-9.468, 0.01, -10.497], [-3.116, 0.012, -10.494], [-10.989, 2.698, -10.436], [-1.592, 2.699, -10.432], [0.001, 1.758, -9.929], [-4.7, 4.549, -9.89], [-7.882, 4.548, -9.89], [-6.29, 1.856, -9.868], [-11.049, 4.518, -9.829], [-1.532, 4.519, -9.827], [-9.421, 1.822, -9.807], [-3.162, 1.824, -9.806], [-4.718, 4.543, -7.925], [-7.864, 4.542, -7.925], [-6.29, 1.827, -7.915], [0.0, 1.796, -7.919], [-9.422, 1.814, -7.869], [-3.16, 1.815, -7.868], [-11.014, 4.54, -7.878], [-1.567, 4.54, -7.877], [-6.291, 0.005, -7.337], [-11.02, 2.714, -7.324], [-1.562, 2.714, -7.324], [-9.436, 5.443, -7.311], [-3.146, 5.443, -7.311], [-7.859, 2.732, -7.311], [-4.722, 2.733, -7.31], [0.0, 0.004, -7.3], [-9.434, -0.003, -5.425], [-11.012, 2.721, -5.43], [-6.292, 5.452, -5.444], [-7.861, 2.729, -5.426], [-3.15, 5.446, -5.425], [-4.723, 2.729, -5.426], [-0.001, -0.0, -5.415], [-1.572, 2.721, -5.43], [-11.009, 4.536, -4.757], [-12.582, 1.816, -4.754], [-7.861, 4.544, -4.756], [-9.437, 1.817, -4.76], [-4.722, 4.544, -4.756], [-6.292, 1.816, -4.757], [-1.574, 4.537, -4.757], [-3.146, 1.817, -4.76], [-11.009, 4.54, -2.798], [-12.582, 1.816, -2.798], [-7.864, 4.54, -2.798], [-9.436, 1.816, -2.798], [-4.718, 4.54, -2.798], [-6.291, 1.816, -2.798], [-1.573, 4.54, -2.798], [-3.145, 1.816, -2.798], [-9.436, 0.0, -2.226], [-11.009, 2.724, -2.226], [-6.291, 5.448, -2.226], [-7.864, 2.724, -2.226], [-3.145, 5.448, -2.226], [-4.718, 2.724, -2.226], [0.0, 0.0, -2.226], [-1.573, 2.724, -2.226], [-9.436, 0.0, -0.334], [-11.009, 2.724, -0.334], [-6.291, 5.448, -0.334], [-7.864, 2.724, -0.334], [-3.145, 5.448, -0.334], [-4.718, 2.724, -0.334], [0.0, 0.0, -0.334], [-1.573, 2.724, -0.334], [-11.009, 4.54, 0.334], [-12.582, 1.816, 0.334], [-7.864, 4.54, 0.334], [-9.436, 1.816, 0.334], [-4.718, 4.54, 0.334], [-6.291, 1.816, 0.334], [-1.573, 4.54, 0.334], [-3.145, 1.816, 0.334], [-11.009, 4.54, 2.3], [-12.582, 1.816, 2.3], [-7.864, 4.54, 2.3], [-9.436, 1.816, 2.3], [-4.718, 4.54, 2.3], [-6.291, 1.816, 2.3], [-1.573, 4.54, 2.3], [-3.145, 1.816, 2.3], [-9.436, 0.0, 2.872], [-11.009, 2.724, 2.872], [-6.291, 5.448, 2.872], [-7.864, 2.724, 2.872], [-3.145, 5.448, 2.872], [-4.718, 2.724, 2.872], [0.0, 0.0, 2.872], [-1.573, 2.724, 2.872], [-9.435, 0.001, 4.776], [-11.006, 2.723, 4.776], [-6.294, 5.45, 4.776], [-7.864, 2.72, 4.783], [-3.15, 5.451, 4.771], [-4.723, 2.723, 4.776], [0.002, 0.003, 4.771], [-1.574, 2.728, 4.772], [-11.006, 4.54, 5.414], [-12.582, 1.821, 5.414], [-7.864, 4.538, 5.422], [-9.437, 1.813, 5.432], [-4.722, 4.54, 5.415], [-6.291, 1.813, 5.433], [-1.574, 4.547, 5.406], [-3.147, 1.82, 5.414], [-3.142, 1.827, 7.399], [-12.585, 1.827, 7.398], [-11.007, 4.538, 7.389], [-4.72, 4.538, 7.391], [-7.863, 4.528, 7.402], [-9.44, 1.805, 7.434], [-6.287, 1.805, 7.436], [-1.573, 4.559, 7.378], [-1.573, 2.753, 7.921], [-12.575, 0.005, 7.922], [-3.152, 0.006, 7.925], [-11.019, 2.734, 7.946], [-4.708, 2.734, 7.948], [-7.864, 2.723, 7.96], [-9.436, 5.42, 7.962], [-6.291, 5.42, 7.963], [-1.575, 2.792, 9.843], [-12.569, 0.011, 9.822], [-3.161, 0.012, 9.827], [-1.574, 4.606, 10.516], [-11.035, 2.737, 9.877], [-4.694, 2.736, 9.879], [-9.44, 5.385, 9.883], [-6.29, 5.385, 9.885], [-7.865, 2.71, 9.89], [-9.455, 1.785, 10.425], [-6.276, 1.785, 10.426], [-0.029, 1.822, 10.453], [-3.119, 1.823, 10.461], [-11.048, 4.542, 10.602], [-4.683, 4.541, 10.605], [-7.866, 4.511, 10.633], [-1.566, 1.06, 12.747], [-9.877, 1.368, 12.982], [-5.837, 1.369, 12.98], [-11.897, 4.317, 13.43], [-3.819, 4.314, 13.428], [-7.857, 4.353, 13.562], [-12.059, 1.68, 14.325], [-3.66, 1.678, 14.322], [-7.859, 1.713, 14.559], [-1.568, 0.033, 15.02], [-9.927, 0.014, 15.057], [-5.785, 0.01, 15.054], [-1.57, 2.858, 15.418], [-9.991, 2.867, 15.573], [-5.729, 2.863, 15.574], [-7.857, 0.356, 16.745], [-12.06, 0.389, 16.634], [-3.656, 0.384, 16.632], [-9.975, 4.43, 17.527], [-1.563, 4.409, 17.445], [-5.738, 4.432, 17.52], [-7.865, 2.995, 18.362], [-12.066, 2.991, 18.342], [-3.632, 2.981, 18.322], [-9.981, 0.591, 19.456], [-1.537, 0.564, 19.417], [-5.753, 0.595, 19.46], [-9.982, 3.379, 20.056], [-1.543, 3.373, 20.042], [-5.745, 3.401, 19.995], [-7.844, 1.764, 20.686], [-12.054, 1.724, 20.683], [-3.663, 1.758, 20.657], [-7.892, 4.537, 21.272], [-12.058, 4.492, 21.336], [-3.618, 4.535, 21.263], [-9.962, 1.977, 22.263], [-1.56, 1.962, 22.245], [-5.753, 2.144, 22.256]]}, "structure_relaxed_in_r2scan": {"lattice_angstrom": [[0.0, 5.448, 0.0], [-12.582, 0.0, 0.0], [-5.736, 2.308, 37.515]], "species": ["Ni", "Ni", "Ni", "Sn", "Sn", "Sn", "Sn", "Ni", "Sn", "Sn", "Ni", "Ni", "N", "N", "N", "N", "N", "N", "N", "N", "Ga", "Ga", "Ga", "Ga", "Ga", "Ga", "Ga", "Ga", "N", "N", "N", "N", "N", "N", "N", "N", "Al", "Al", "Al", "Al", "Al", "Al", "Al", "Al", "N", "N", "N", "N", "N", "N", "N", "N", "Ga", "Ga", "Ga", "Ga", "Ga", "Ga", "Ga", "Ga", "N", "N", "N", "N", "N", "N", "N", "N", "Al", "Al", "Al", "Al", "Al", "Al", "Al", "Al", "N", "N", "N", "N", "N", "N", "N", "N", "Ga", "Ga", "Ga", "Ga", "Ga", "Ga", "Ga", "Ga", "N", "N", "N", "N", "N", "N", "N", "N", "Al", "Al", "Al", "Al", "Al", "Al", "Al", "Al", "N", "N", "N", "N", "N", "N", "N", "N", "Ga", "Ga", "Ga", "Ga", "Ga", "Ga", "Ga", "Ga", "N", "N", "N", "N", "N", "N", "N", "N", "Al", "Al", "Al", "Al", "Al", "Al", "Al", "Al", "N", "N", "N", "Ga", "N", "N", "N", "N", "N", "Ga", "Ga", "Ga", "Ga", "Ga", "Ga", "Ga", "Sn", "Sn", "Sn", "Sn", "Sn", "Sn", "Ni", "Ni", "Ni", "Ni", "Ni", "Ni", "Sn", "Sn", "Sn", "Sn", "Sn", "Sn", "Ni", "Ni", "Ni", "Sn", "Sn", "Sn", "Sn", "Sn", "Sn", "Ni", "Ni", "Ni", "Ni", "Ni", "Ni", "Sn", "Sn", "Sn", "Sn", "Sn", "Sn"], "cartesian_positions_angstrom": [[-2.067, 3.989, -14.354], [-10.534, 3.992, -14.366], [-6.308, 3.873, -14.218], [-0.004, 2.477, -13.68], [-4.501, 2.694, -12.766], [-8.089, 2.694, -12.756], [-6.307, 0.323, -12.638], [0.005, 4.999, -12.57], [-10.114, 0.331, -12.538], [-2.461, 0.33, -12.535], [-10.602, 2.869, -12.277], [-1.986, 2.865, -12.272], [0.001, 5.399, -10.588], [-4.715, 2.741, -10.532], [-7.867, 2.742, -10.527], [-6.29, 0.028, -10.498], [-9.469, 0.015, -10.487], [-3.112, 0.014, -10.487], [-10.987, 2.7, -10.426], [-1.593, 2.699, -10.425], [0.001, 1.768, -9.925], [-4.701, 4.551, -9.891], [-7.88, 4.552, -9.888], [-6.29, 1.86, -9.858], [-11.045, 4.516, -9.833], [-1.535, 4.516, -9.833], [-9.421, 1.825, -9.803], [-3.161, 1.825, -9.804], [-4.716, 4.546, -7.913], [-7.866, 4.546, -7.912], [-6.291, 1.83, -7.897], [0.0, 1.798, -7.91], [-9.421, 1.814, -7.856], [-3.16, 1.814, -7.858], [-11.014, 4.539, -7.871], [-1.568, 4.539, -7.872], [-6.29, 0.007, -7.336], [-11.018, 2.714, -7.324], [-1.563, 2.714, -7.325], [-9.437, 5.443, -7.31], [-3.145, 5.443, -7.311], [-7.86, 2.735, -7.309], [-4.722, 2.735, -7.31], [0.0, 0.003, -7.304], [-9.434, -0.003, -5.417], [-11.011, 2.72, -5.424], [-6.29, 5.452, -5.436], [-7.86, 2.73, -5.419], [-3.148, 5.445, -5.418], [-4.722, 2.73, -5.419], [-0.0, -0.001, -5.412], [-1.571, 2.72, -5.425], [-11.009, 4.536, -4.762], [-12.582, 1.815, -4.759], [-7.86, 4.544, -4.759], [-9.437, 1.817, -4.764], [-4.721, 4.544, -4.76], [-6.291, 1.817, -4.761], [-1.573, 4.536, -4.762], [-3.145, 1.817, -4.765], [-11.009, 4.54, -2.798], [-12.582, 1.816, -2.798], [-7.864, 4.54, -2.798], [-9.436, 1.816, -2.798], [-4.718, 4.54, -2.798], [-6.291, 1.816, -2.798], [-1.573, 4.54, -2.798], [-3.145, 1.816, -2.798], [-9.436, 0.0, -2.226], [-11.009, 2.724, -2.226], [-6.291, 5.448, -2.226], [-7.864, 2.724, -2.226], [-3.145, 5.448, -2.226], [-4.718, 2.724, -2.226], [0.0, 0.0, -2.226], [-1.573, 2.724, -2.226], [-9.436, 0.0, -0.334], [-11.009, 2.724, -0.334], [-6.291, 5.448, -0.334], [-7.864, 2.724, -0.334], [-3.145, 5.448, -0.334], [-4.718, 2.724, -0.334], [0.0, 0.0, -0.334], [-1.573, 2.724, -0.334], [-11.009, 4.54, 0.334], [-12.582, 1.816, 0.334], [-7.864, 4.54, 0.334], [-9.436, 1.816, 0.334], [-4.718, 4.54, 0.334], [-6.291, 1.816, 0.334], [-1.573, 4.54, 0.334], [-3.145, 1.816, 0.334], [-11.009, 4.54, 2.3], [-12.582, 1.816, 2.3], [-7.864, 4.54, 2.3], [-9.436, 1.816, 2.3], [-4.718, 4.54, 2.3], [-6.291, 1.816, 2.3], [-1.573, 4.54, 2.3], [-3.145, 1.816, 2.3], [-9.436, 0.0, 2.872], [-11.009, 2.724, 2.872], [-6.291, 5.448, 2.872], [-7.864, 2.724, 2.872], [-3.145, 5.448, 2.872], [-4.718, 2.724, 2.872], [0.0, 0.0, 2.872], [-1.573, 2.724, 2.872], [-9.433, -0.006, 4.77], [-11.004, 2.714, 4.77], [-6.295, 5.442, 4.77], [-7.864, 2.712, 4.778], [-3.15, 5.444, 4.766], [-4.724, 2.714, 4.77], [0.004, -0.004, 4.766], [-1.573, 2.72, 4.764], [-11.004, 4.531, 5.419], [-12.582, 1.814, 5.419], [-7.864, 4.529, 5.429], [-9.437, 1.804, 5.44], [-4.723, 4.531, 5.418], [-6.292, 1.804, 5.439], [-1.573, 4.538, 5.412], [-3.145, 1.814, 5.419], [-3.14, 1.814, 7.385], [-12.589, 1.814, 7.385], [-11.007, 4.52, 7.379], [-4.722, 4.521, 7.378], [-7.865, 4.513, 7.395], [-9.442, 1.788, 7.424], [-6.288, 1.788, 7.423], [-1.574, 4.542, 7.37], [-1.574, 2.738, 7.947], [-12.575, -0.009, 7.934], [-3.154, -0.008, 7.933], [-11.023, 2.715, 7.963], [-4.706, 2.716, 7.961], [-7.865, 2.705, 7.975], [-9.438, 5.402, 7.98], [-6.291, 5.402, 7.979], [-1.575, 2.779, 9.858], [-12.559, -0.005, 9.811], [-3.17, -0.004, 9.811], [-1.574, 4.601, 10.549], [-11.04, 2.708, 9.873], [-4.69, 2.709, 9.87], [-9.439, 5.358, 9.887], [-6.291, 5.359, 9.885], [-7.865, 2.685, 9.886], [-9.456, 1.76, 10.453], [-6.274, 1.76, 10.452], [-0.032, 1.795, 10.507], [-3.117, 1.796, 10.498], [-11.056, 4.511, 10.612], [-4.675, 4.512, 10.612], [-7.864, 4.482, 10.666], [-1.566, 0.907, 12.72], [-9.868, 1.436, 12.994], [-5.862, 1.448, 12.991], [-11.798, 4.361, 13.413], [-3.938, 4.363, 13.398], [-7.857, 4.385, 13.547], [-12.07, 1.731, 14.27], [-3.645, 1.737, 14.248], [-7.862, 1.794, 14.583], [-1.557, 0.253, 15.129], [-9.893, 0.051, 15.055], [-5.82, 0.055, 15.049], [-1.571, 2.995, 15.32], [-10.014, 2.917, 15.584], [-5.701, 2.917, 15.583], [-7.857, 0.428, 16.772], [-12.036, 0.5, 16.653], [-3.668, 0.502, 16.646], [-9.977, 4.505, 17.536], [-1.558, 4.485, 17.426], [-5.729, 4.516, 17.527], [-7.864, 3.029, 18.346], [-12.069, 3.043, 18.33], [-3.622, 3.031, 18.292], [-9.984, 0.663, 19.464], [-1.528, 0.634, 19.402], [-5.744, 0.681, 19.476], [-9.981, 3.433, 20.034], [-1.543, 3.433, 20.013], [-5.739, 3.469, 19.964], [-7.845, 1.853, 20.729], [-12.05, 1.785, 20.722], [-3.65, 1.842, 20.681], [-7.891, 4.609, 21.248], [-12.06, 4.545, 21.338], [-3.605, 4.608, 21.235], [-9.954, 2.018, 22.3], [-1.555, 2.005, 22.266], [-5.742, 2.215, 22.274]]}}], "notes_on_the_results": {"notes": ["the search could add or remove atoms at the chemical potentials given, as if from a reservoir, and the interface energy includes what that gained; had the two crystals been their only source, with pure elements left over or the alloy's proportions shifted, the same cells would give 1.53 J/m², or less if those elements reacted in turn"]}, "run_times": ["structure search with the learned potential PET-MAD, 2 runs (194 to 195 atoms): 954 to 1,052 s each on 16 vCPUs (AMD EPYC).", "r²SCAN relaxation in our DFT code, 2 runs (194 to 195 atoms): 735 to 879 s each on 16 vCPUs (AMD EPYC, Intel Xeon).", "r²SCAN single point in our DFT code (194 atoms): 1,309 s on 16 vCPUs (AMD EPYC).", "r²SCAN single point in our DFT code (195 atoms): 305 s on 16 vCPUs (Intel Xeon)."]}